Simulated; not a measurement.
{"formula": "ZrCuZn3", "space_group": "P2_1/m", "property": "plasma frequency and Fermi velocity", "method": {"name": "r²SCAN", "program": "The DFT code and BoltzTraP2 26.3.1", "known_error": "In our tests on 28 metals, its plasma frequencies missed the measured ones by 13% in the median and were mostly too high, most of all in the magnets Fe and FeSn, at 1.7 and 2.6 times the measured."}, "notes": ["BoltzTraP2 interpolated the bands from 2822 irreducible k-points. The sums over the Fermi surface are at 300 K, without spin–orbit coupling. The plasma frequency is Drude's, unscreened. All electrons are taken to have one mean free path λ, which isn't calculated. Correlations that make electrons heavier are left out."], "structure": {"cell": {"a": 5.914, "b": 4.064, "c": 6.63, "beta": 107.99}, "sites": [["Zr", "2e", 0.1658, 0.25, 0.2013], ["Cu", "2e", 0.81, 0.25, 0.448], ["Zn", "2e", 0.1548, 0.25, 0.7704], ["Zn", "2e", 0.4913, 0.25, 0.626], ["Zn", "2e", 0.6389, 0.25, 0.0332]], "relaxed_in": "r²SCAN", "starting_structure": "a calculated one from the Alexandria database"}, "values": {"plasma_frequency_eV": 3.61, "rms_fermi_velocity_1e5_m_per_s": 4.33, "resistivity_times_mean_free_path_1e-16_ohm_m2": 17.5, "lowest_plasma_frequency_eV": 2.93, "highest_plasma_frequency_eV": 4.57, "resistivity_times_mean_free_path_along_best_axis_1e-16_ohm_m2": 11.2, "resistivity_times_mean_free_path_along_worst_axis_1e-16_ohm_m2": 25.8}, "ground_state": {"method": "r²SCAN", "program": "dft", "energy_above_hull_meV_per_atom": 68, "magnetic_order": "none"}, "notes_on_the_results": {"notes": ["The plasma frequency is 4.57 eV along b, 3.10 at 10° from [101] and 2.93 at 17° from [10−1], with a root mean square of 3.61. On their own k-mesh, these sums have 0.40 states per eV and atom at the Fermi level.", "The resistivity times λ is 11.2 × 10⁻¹⁶ Ω m² along b, 23.5 at 2° from [101] and 25.8 at 9° from [10−1], with a harmonic mean of 17.5."]}, "run_times": {"this_property": ["r²SCAN single point with band energies, 8 runs (10 atoms, 294 k-points): from 8 s (bands at 144 k-points) to 29 s (bands at 1,411 k-points) on 16 vCPUs, summing to 2.4 min.", "BoltzTraP2, band interpolation and Boltzmann transport, 4 runs (10 atoms): from 5 s (6 bands, 144 irreducible k-points) to 60 s (7 bands, 2,822 irreducible k-points) on 4 vCPUs (AMD EPYC), summing to 79 s.", "Together these used 43 vCPU-minutes."]}}